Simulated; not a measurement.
{"series": "Guests making the same hops into vacancies of amorphous Ru₇₂B₂₈, in which only the guest changes", "guest": "V", "host": "amorphous Ru₇₂B₂₈", "what": "One V atom on a site of Ru, hopping into a vacancy of that site's element beside it. A real glass needn't diffuse by vacancies, which can close up, above all when it's warm.", "method": "Plane-wave PAW DFT in our DFT code, in neutral cells at the host's own lattice, with a Gaussian smearing of 0.1 eV and no vibrational terms. r²SCAN relaxed the atoms to about 0.025 eV/Å, and ran climbing-image elastic bands to 0.06, at the one k-point (¼, ¼, ¼) and without the program's default test that a top has only one unstable direction. Its energies are single points with a search for lower electronic states, on a shifted 2×2×2 mesh, with a smooth cutoff centred on 510 eV, and are extrapolated to no smearing. PBEsol and RPBE have the same structures, scaled to the host's volume in that functional, with no relaxation or search of their own, so a very low barrier can come out negative. They start from r²SCAN's state, or for a foreign guest from V to Ni afresh, with a moment on it.", "search": "The learned potential PET-MAD-S 1.6 tried 24 random vacancies, each with up to three of its nearest like atoms. 24 stayed open at both ends of a hop with a barrier, and each took its easiest such hop. r²SCAN ran 12 of them for the host's own atom, and these are among those that it confirmed. So they aren't a fair sample of all its sites, and probably favour that atom over a guest. A guest starts from that atom's band. The potential also relaxed three bowed paths for it, and r²SCAN ran the lowest that went another way, if that was about as low. Other neighbours' hops, and the vacancy's way back round the guest, weren't tried.", "definitions": "The substitution energy is that of exchanging a host atom for the guest, with both elements as reservoirs. It and the binding count from any lower state to which the host relaxed once its atom was put back (host_settled_by_eV). A vacancy's formation energy is against its own element too. The binding is positive where the guest makes the vacancy cheaper to form. The barrier is the path's top over its start. The activation over the host's own atom is the guest's barrier, less that atom's on the same hop and less the binding. An element's reference is its crystal, relaxed in each functional: body-centred cubic V; hexagonal close-packed Ru. A rate is (kT/h) exp(−barrier/kT), with that prefactor assumed, for a guest that is already at the start. It ignores the hop back, and so is no rate of diffusion. Neighbours lie within 0.45 Å of the sum of the two covalent radii. Charges and volumes are Bader's, and are null where the program warned of unstable basins at or beside the guest, and for Be, whose charges proved erratic. Moments are Hirshfeld's, and in a host that is otherwise no magnet a small one on the cell alone may be an artefact. atoms_near lists those within 3.6 Å of the guest, by their x, y and z from it in Å. band is at the one k-point, and gives each image's distance of the guest from its start in Å, and its energy in eV. Of the other bands, an unfinished one was usually stopped as too high, so its top is no saddle, and one to no well ends under 0.05 eV below its top. band's_warnings are the program's own codes. estimated_change_at_a_relaxed_volume_eV comes from the pressures and the bulk modulus, and isn't included in any value.", "lab_check": "This missed its check. In 16 cases in Pd–Cu–Si and Fe–Ni–B glasses, changes between guests in the main method's mean activation over the host's own atom were set against those in measured activation energies of diffusion (as tabulated by Faupel et al., Rev. Mod. Phys., 2003). They were off by a mean of 0.92 eV, or 105% of their measured size, and 20 of the 45 over 0.3 eV had the right sign. No barrier, binding, substitution energy or vacancy's energy was checked by itself.", "known_errors": "Sites differ, and one guest's barriers in one host scatter by a median 60% of their mean. A missed path leaves a barrier too high. Twice as many bowed paths from another seed moved 48 barriers by a mean of 0.000 eV (0.0% of their mean size). Going from the one k-point to the mesh moved 1309 barriers of voids and vacancies by a mean of 0.05 eV (5% of their mean size), and a 3×3×3 mesh then moved 16 voids' barriers by a mean of 0.02 eV (1% of their mean size). VASP's r²SCAN, on the same structures, differed from 23 barriers by a mean of 0.005 eV (0.5% of their mean size). The test of a top's order left 13 voids' barriers unchanged, 12 of them in metallic glasses. Three more, in trial cells of nitrides, gave no comparison, as the repeat found a lower start. No larger cell was tried.", "the_host": {"cells": "3 periodic cells with no surface, chosen from four or five for a low energy and no strong Bragg peak, though so small a cell can be partly ordered or demixed. Learned potentials quenched them from the melt (NEP89, under 1 GPa, at about 10, 40 and 600 K/ps). The learned PET-MAD-S 1.6 annealed each briefly and kept whichever of 270 or more local disturbances, swaps of unlike atoms among them, lowered it, and r²SCAN relaxed it to about zero stress. Such a glass can still settle further, and a deposited film can be more porous, less pure or crystalline.", "atoms_in_a_cell": {"B": 30, "Ru": 78}, "in_r²SCAN_without_spin": {"density_g_cm3": 10.73, "one_cell's_rough_bulk_modulus_GPa": 310, "states_at_the_Fermi_level_per_eV_and_atom": 0.76, "mean_Bader_charges_e": {"B": -0.12, "Ru": 0.05}}}, "over_the_hops": {"on_Ru_sites": {"substitution_energy_eV": {"count": 4, "mean": {"r²SCAN": -1.21, "PBEsol": -1.09, "RPBE": -1.1}, "r²SCAN's_range": [-1.32, -1.1], "r²SCAN's_standard_error": 0.05, "methods'_agreement_beyond_0.05_eV": {"on_each_member's_sign": {"agree": 4, "disagree": 0}, "on_each_pair's_order": {"agree": 5, "disagree": 0, "too_close_to_tell": 1}}}, "binding_to_the_vacancy_eV": {"count": 4, "mean": {"r²SCAN": -0.02, "PBEsol": -0.01, "RPBE": -0.04}, "r²SCAN's_range": [-0.18, 0.1], "r²SCAN's_standard_error": 0.06, "methods'_agreement_beyond_0.05_eV": {"on_each_member's_sign": {"agree": 2, "disagree": 0, "too_close_to_tell": 2}, "on_each_pair's_order": {"agree": 5, "disagree": 0, "too_close_to_tell": 1}}}, "barrier_eV": {"count": 4, "mean": {"r²SCAN": 0.62, "PBEsol": 0.56, "RPBE": 0.56}, "r²SCAN's_range": [0.25, 1.58], "r²SCAN's_standard_error": 0.32, "methods'_agreement_beyond_0.05_eV": {"on_each_member's_sign": {"agree": 4, "disagree": 0}, "on_each_pair's_order": {"agree": 3, "disagree": 0, "too_close_to_tell": 3}}}, "activation_over_the_host's_own_atom_eV": {"count": 4, "mean": {"r²SCAN": -0.15, "PBEsol": -0.19, "RPBE": -0.11}, "r²SCAN's_range": [-0.33, -0.08], "r²SCAN's_standard_error": 0.06, "methods'_agreement_beyond_0.05_eV": {"on_each_member's_sign": {"agree": 2, "disagree": 0, "too_close_to_tell": 2}, "on_each_pair's_order": {"agree": 3, "disagree": 1, "too_close_to_tell": 2}}}}}, "hops": [{"hop": 1, "cell": 1, "between_sites_of": "Ru", "barrier_eV": {"r²SCAN": 0.25, "PBEsol": 0.16, "RPBE": 0.22}, "end_over_start_eV": {"r²SCAN": -0.49, "PBEsol": -0.68, "RPBE": -0.48}, "substitution_energy_eV": {"r²SCAN": -1.19, "PBEsol": -1.07, "RPBE": -1.09}, "binding_to_the_vacancy_eV": {"r²SCAN": -0.18, "PBEsol": -0.17, "RPBE": -0.2}, "activation_over_the_host's_own_atom_eV": {"r²SCAN": -0.09, "PBEsol": -0.09, "RPBE": -0.02}, "barrier_of_the_host's_own_atom_eV": {"r²SCAN": 0.53, "PBEsol": 0.41, "RPBE": 0.45}, "vacancy's_formation_energy_with_no_guest_eV": {"r²SCAN": 1.32, "PBEsol": 1.59, "RPBE": 1.26}, "log10_of_the_hop's_rate_per_s": {"100 °C": {"r²SCAN": 9.5, "PBEsol": 10.8, "RPBE": 9.9, "spread": 1.3}, "400 °C": {"r²SCAN": 11.3, "PBEsol": 12.0, "RPBE": 11.5, "spread": 0.7}}, "in_r²SCAN": {"with_no_vacancy": {"distance_from_the_site_Å": 0.1, "neighbours": {"B": {"count": 3, "shortest_Å": 2.15, "mean_Å": 2.25}, "Ru": {"count": 10, "shortest_Å": 2.47, "mean_Å": 2.73}}, "charge_e": 1.22, "volume_Å³": 8.7, "moment_μB": 0.0}, "at_the_start": {"neighbours": {"B": {"count": 3, "shortest_Å": 2.15, "mean_Å": 2.24}, "Ru": {"count": 9, "shortest_Å": 2.53, "mean_Å": 2.77}}, "charge_e": 1.25, "volume_Å³": 9.5, "moment_μB": 0.0, "atoms_near": "B 1.38 1.01 1.31; B 0.18 -2.16 0.59; B -0.82 1.88 -1.05; Ru -1.25 -1.99 -0.94; Ru 0.11 0.64 -2.47; Ru -1.75 -1.12 1.57; Ru -1.64 1.75 1.04; Ru 1.40 2.28 -0.53; Ru -2.44 0.41 -1.23; Ru 1.82 -1.18 1.82; Ru -0.20 0.48 2.95; Ru 3.26 0.72 0.19"}, "at_the_top": {"neighbours": {"B": {"count": 3, "shortest_Å": 2.2, "mean_Å": 2.39}, "Ru": {"count": 9, "shortest_Å": 2.46, "mean_Å": 2.82}}, "charge_e": 1.25, "volume_Å³": 10.2, "moment_μB": 0.0, "atoms_near": "B 0.99 1.24 1.52; B -0.91 2.07 -0.91; Ru -1.52 -1.78 -0.76; Ru -0.02 0.87 -2.34; B -0.44 -2.34 0.87; Ru -1.45 1.77 1.13; Ru -1.94 -0.78 1.82; Ru 1.65 -0.82 2.08; Ru 1.26 2.51 -0.26; Ru -2.60 0.63 -1.04; Ru 0.26 -1.87 -2.64; Ru 3.18 1.10 0.56; Ru -0.37 0.79 3.36; B 1.13 -3.05 1.38"}, "moving_most_across_the_top": "B, 2.5 Å from the guest", "at_the_end": {"neighbours": {"B": {"count": 3, "shortest_Å": 2.35, "mean_Å": 2.44}, "Ru": {"count": 11, "shortest_Å": 2.54, "mean_Å": 2.82}}, "charge_e": 1.26, "volume_Å³": 9.7, "moment_μB": 0.0}, "jump_Å": 1.9, "neighbours_left_behind": 5, "other_atoms_that_moved_over_1_Å": [], "band": [[0.0, 0.0], [0.1, 0.06], [0.3, 0.0], [0.4, 0.16], [0.6, 0.13], [1.3, -0.1], [1.9, -0.47], [1.9, -0.46]], "moved_with_spin": true, "rise_in_the_cell's_pressure_from_start_to_top_GPa": -0.1, "estimated_change_at_a_relaxed_volume_eV": {"barrier": 0.0}}}, {"hop": 2, "cell": 1, "between_sites_of": "Ru", "barrier_eV": {"r²SCAN": 0.33, "PBEsol": 0.24, "RPBE": 0.22}, "end_over_start_eV": {"r²SCAN": -0.31, "PBEsol": -0.35, "RPBE": -0.42}, "substitution_energy_eV": {"r²SCAN": -1.23, "PBEsol": -1.13, "RPBE": -1.1}, "binding_to_the_vacancy_eV": {"r²SCAN": 0.1, "PBEsol": 0.1, "RPBE": 0.07}, "activation_over_the_host's_own_atom_eV": {"r²SCAN": -0.33, "PBEsol": -0.43, "RPBE": -0.32}, "barrier_of_the_host's_own_atom_eV": {"r²SCAN": 0.56, "PBEsol": 0.57, "RPBE": 0.46}, "vacancy's_formation_energy_with_no_guest_eV": {"r²SCAN": 1.85, "PBEsol": 2.08, "RPBE": 1.79}, "log10_of_the_hop's_rate_per_s": {"100 °C": {"r²SCAN": 8.5, "PBEsol": 9.6, "RPBE": 9.9, "spread": 1.4}, "400 °C": {"r²SCAN": 10.7, "PBEsol": 11.3, "RPBE": 11.5, "spread": 0.8}}, "in_r²SCAN": {"with_no_vacancy": {"distance_from_the_site_Å": 0.1, "neighbours": {"B": {"count": 2, "shortest_Å": 2.32, "mean_Å": 2.35}, "Ru": {"count": 10, "shortest_Å": 2.45, "mean_Å": 2.68}}, "charge_e": 1.19, "volume_Å³": 8.9, "moment_μB": 0.0}, "at_the_start": {"neighbours": {"B": {"count": 3, "shortest_Å": 2.35, "mean_Å": 2.51}, "Ru": {"count": 9, "shortest_Å": 2.41, "mean_Å": 2.72}}, "charge_e": 1.22, "volume_Å³": 9.6, "moment_μB": 0.0, "atoms_near": "B -0.96 -1.65 -1.38; B -1.52 -0.03 -1.81; Ru 2.04 1.10 -0.67; Ru 0.45 -1.23 2.05; Ru -1.64 0.74 1.80; Ru 1.26 1.36 1.80; Ru -1.87 1.79 -0.83; Ru 0.45 -0.38 -2.67; Ru -2.61 -0.89 -0.15; B 2.66 -0.39 0.82; Ru -0.99 -2.92 0.40; Ru -0.12 3.12 0.32; B 2.38 -0.82 -2.17; B -0.21 0.63 3.37; Ru 0.41 2.56 -2.39"}, "at_the_top": {"neighbours": {"B": {"count": 3, "shortest_Å": 2.33, "mean_Å": 2.54}, "Ru": {"count": 10, "shortest_Å": 2.51, "mean_Å": 2.89}}, "charge_e": 1.25, "volume_Å³": 10.4, "moment_μB": 0.6, "cell's_moment_μB": 0.2, "moment's_size_in_each_method_μB": {"r²SCAN": 0.6, "PBEsol": 0.0, "RPBE": 0.0}, "atoms_near": "B -1.27 -1.06 -1.64; B 1.71 -0.85 1.61; Ru 1.04 1.62 1.62; Ru -0.42 -0.67 2.44; Ru -1.80 1.37 1.52; Ru -1.38 -2.32 0.33; B 2.67 0.35 0.69; Ru 0.21 0.27 -2.78; Ru 1.86 1.97 -0.83; B -1.85 0.54 -2.08; Ru -2.81 -0.28 -0.35; B 2.16 -0.20 -2.30; Ru 0.90 -2.79 1.35; Ru -2.05 2.40 -1.01; B 1.42 -2.95 -0.75; Ru 0.05 -2.54 -2.21; Ru 3.01 -1.81 0.05; Ru -0.26 3.54 0.18; B -0.46 1.42 3.24"}, "moving_most_across_the_top": "the guest", "at_the_end": {"neighbours": {"B": {"count": 5, "shortest_Å": 2.19, "mean_Å": 2.29}, "Ru": {"count": 9, "shortest_Å": 2.62, "mean_Å": 2.78}}, "charge_e": 1.28, "volume_Å³": 9.1, "moment_μB": 0.0}, "jump_Å": 2.14, "neighbours_left_behind": 6, "other_atoms_that_moved_over_1_Å": [], "band": [[0.0, 0.0], [0.0, 0.02], [0.2, 0.18], [0.2, 0.24], [0.3, 0.26], [0.7, 0.28], [1.4, 0.1], [1.6, 0.13], [1.9, -0.1], [2.1, -0.24], [2.1, -0.35]], "moved_with_spin": true, "rise_in_the_cell's_pressure_from_start_to_top_GPa": 0.23, "estimated_change_at_a_relaxed_volume_eV": {"barrier": 0.01}}}, {"hop": 3, "cell": 2, "between_sites_of": "Ru", "barrier_eV": {"r²SCAN": 0.31, "PBEsol": 0.27, "RPBE": 0.27}, "end_over_start_eV": {"r²SCAN": -0.41, "PBEsol": -0.49, "RPBE": -0.42}, "substitution_energy_eV": {"r²SCAN": -1.32, "PBEsol": -1.19, "RPBE": -1.19}, "binding_to_the_vacancy_eV": {"r²SCAN": 0.02, "PBEsol": 0.03, "RPBE": 0.01}, "activation_over_the_host's_own_atom_eV": {"r²SCAN": -0.08, "PBEsol": -0.11, "RPBE": -0.09}, "barrier_of_the_host's_own_atom_eV": {"r²SCAN": 0.37, "PBEsol": 0.34, "RPBE": 0.35}, "vacancy's_formation_energy_with_no_guest_eV": {"r²SCAN": 1.36, "PBEsol": 1.6, "RPBE": 1.32}, "log10_of_the_hop's_rate_per_s": {"100 °C": {"r²SCAN": 8.7, "PBEsol": 9.2, "RPBE": 9.2, "spread": 0.5}, "400 °C": {"r²SCAN": 10.8, "PBEsol": 11.1, "RPBE": 11.1, "spread": 0.3}}, "in_r²SCAN": {"with_no_vacancy": {"distance_from_the_site_Å": 0.1, "neighbours": {"B": {"count": 1, "shortest_Å": 2.3, "mean_Å": 2.3}, "Ru": {"count": 11, "shortest_Å": 2.37, "mean_Å": 2.7}}, "charge_e": 1.2, "volume_Å³": 8.9, "moment_μB": 0.0}, "at_the_start": {"neighbours": {"B": {"count": 1, "shortest_Å": 2.31, "mean_Å": 2.31}, "Ru": {"count": 10, "shortest_Å": 2.38, "mean_Å": 2.72}}, "charge_e": 1.21, "volume_Å³": 9.7, "moment_μB": 0.0, "atoms_near": "B -1.90 0.75 -1.09; Ru 1.53 -0.61 1.72; Ru -0.38 -2.30 0.98; Ru 1.57 -2.01 -0.61; Ru -2.50 -0.51 0.65; Ru -0.24 1.91 -1.89; Ru 2.07 1.70 0.38; Ru 2.06 0.32 -1.76; Ru -1.71 2.13 0.52; Ru 0.35 1.73 2.20; B -1.87 0.95 2.22; B 0.12 0.11 -3.12; B -2.65 -0.80 -1.45; Ru -0.79 -0.53 3.14"}, "at_the_top": {"neighbours": {"B": {"count": 3, "shortest_Å": 2.26, "mean_Å": 2.51}, "Ru": {"count": 11, "shortest_Å": 2.38, "mean_Å": 2.9}}, "charge_e": 1.22, "volume_Å³": 10.1, "moment_μB": 0.0, "atoms_near": "B -1.83 1.25 -0.43; Ru 1.78 -1.57 0.09; Ru -0.32 -1.86 1.60; B 0.20 0.58 -2.50; Ru 2.22 0.77 -1.16; Ru -0.12 2.38 -1.23; B -2.57 -0.32 -0.78; Ru 1.52 -0.15 2.27; Ru -2.41 -0.05 1.32; Ru 2.06 2.12 0.94; Ru -1.59 2.56 1.18; Ru 1.44 -1.17 -2.66; Ru -1.98 0.82 -2.52; Ru -0.38 -3.25 -0.56; B -0.68 -0.85 -3.23"}, "moving_most_across_the_top": "the guest", "at_the_end": {"neighbours": {"B": {"count": 4, "shortest_Å": 2.27, "mean_Å": 2.34}, "Ru": {"count": 11, "shortest_Å": 2.51, "mean_Å": 2.87}}, "charge_e": 1.26, "volume_Å³": 9.5, "moment_μB": 0.0}, "jump_Å": 2.22, "neighbours_left_behind": 5, "other_atoms_that_moved_over_1_Å": [], "band": [[0.0, 0.0], [0.3, 0.1], [0.8, 0.27], [1.2, 0.16], [1.6, -0.09], [2.0, -0.4], [2.2, -0.53], [2.2, -0.55]], "moved_with_spin": true, "rise_in_the_cell's_pressure_from_start_to_top_GPa": -0.2, "estimated_change_at_a_relaxed_volume_eV": {"barrier": -0.01}}}, {"hop": 4, "cell": 3, "between_sites_of": "Ru", "barrier_eV": {"r²SCAN": 1.58, "PBEsol": 1.58, "RPBE": 1.5}, "end_over_start_eV": {"r²SCAN": 0.08, "PBEsol": -0.13, "RPBE": -0.01}, "substitution_energy_eV": {"r²SCAN": -1.1, "PBEsol": -0.97, "RPBE": -1.01}, "binding_to_the_vacancy_eV": {"r²SCAN": -0.02, "PBEsol": 0.0, "RPBE": -0.05}, "activation_over_the_host's_own_atom_eV": {"r²SCAN": -0.1, "PBEsol": -0.16, "RPBE": -0.01}, "barrier_of_the_host's_own_atom_eV": {"r²SCAN": 1.7, "PBEsol": 1.74, "RPBE": 1.56}, "vacancy's_formation_energy_with_no_guest_eV": {"r²SCAN": 1.11, "PBEsol": 1.45, "RPBE": 1.13}, "log10_of_the_hop's_rate_per_s": {"100 °C": {"r²SCAN": -8.5, "PBEsol": -8.5, "RPBE": -7.4, "spread": 1.1}, "400 °C": {"r²SCAN": 1.3, "PBEsol": 1.3, "RPBE": 1.9, "spread": 0.6}}, "in_r²SCAN": {"with_no_vacancy": {"distance_from_the_site_Å": 0.2, "neighbours": {"B": {"count": 4, "shortest_Å": 2.21, "mean_Å": 2.28}, "Ru": {"count": 10, "shortest_Å": 2.46, "mean_Å": 2.73}}, "charge_e": 1.27, "volume_Å³": 8.4, "moment_μB": 0.0}, "at_the_start": {"neighbours": {"B": {"count": 4, "shortest_Å": 2.22, "mean_Å": 2.28}, "Ru": {"count": 9, "shortest_Å": 2.39, "mean_Å": 2.72}}, "charge_e": 1.26, "volume_Å³": 8.6, "moment_μB": 0.0, "atoms_near": "B -0.94 0.59 -1.92; B 0.77 0.04 -2.17; B 0.06 -1.24 1.95; B 1.72 1.34 0.75; Ru -1.87 -0.33 1.45; Ru -0.18 2.15 1.31; Ru 1.31 -1.84 -1.19; Ru 2.14 -0.70 1.30; Ru -0.78 -2.49 0.27; Ru 0.45 2.24 -1.41; Ru -2.40 -0.91 -1.18; Ru 2.55 0.62 -1.07; Ru -0.19 0.40 3.40; B -1.53 2.44 -1.98"}, "at_the_top": {"neighbours": {"B": {"count": 3, "shortest_Å": 2.24, "mean_Å": 2.43}, "Ru": {"count": 7, "shortest_Å": 2.34, "mean_Å": 2.69}}, "charge_e": 1.25, "volume_Å³": 9.9, "moment_μB": 0.7, "cell's_moment_μB": 0.6, "moment's_size_in_each_method_μB": {"r²SCAN": 0.7, "PBEsol": 0.0, "RPBE": 0.0}, "atoms_near": "B 0.05 -0.46 -2.20; Ru 0.85 1.70 1.37; Ru -1.00 -1.70 1.27; B 2.41 0.27 0.45; Ru 1.57 1.11 -1.59; B -0.58 1.26 -2.18; Ru -1.57 0.67 2.16; Ru -1.40 -2.04 -1.39; B 1.04 -2.32 1.46; Ru -0.26 2.83 -0.80; Ru 0.87 -0.62 2.88; B -2.97 1.02 0.31"}, "moving_most_across_the_top": "the guest", "at_the_end": {"neighbours": {"B": {"count": 3, "shortest_Å": 2.31, "mean_Å": 2.34}, "Ru": {"count": 11, "shortest_Å": 2.47, "mean_Å": 2.79}}, "charge_e": 1.25, "volume_Å³": 9.0, "moment_μB": 0.0}, "jump_Å": 2.54, "neighbours_left_behind": 8, "other_atoms_that_moved_over_1_Å": [], "band": [[0.0, 0.0], [0.1, 0.26], [0.1, 0.17], [0.3, 0.21], [0.8, 0.9], [1.5, 1.57], [2.3, 0.66], [2.5, 0.52], [2.5, 0.58], [2.5, 0.28], [2.5, 0.02]], "moved_with_spin": true, "rise_in_the_cell's_pressure_from_start_to_top_GPa": 0.37, "estimated_change_at_a_relaxed_volume_eV": {"barrier": 0.01}}}], "run_times": ["r²SCAN relaxations and elastic bands in our DFT code, for a hop into a vacancy, 4 runs (107 atoms): 33 to 49 s each on one H200.", "searches for lower electronic states, and single points in r²SCAN, PBEsol and RPBE, in our DFT code, 4 runs (107 atoms): 2,518 to 3,201 s each on 16 vCPUs (AMD EPYC, Intel Xeon).", "a search for paths on the learned potential PET-MAD-S 1.6, 4 runs (107 atoms): 520 to 785 s each on 4 vCPUs (AMD EPYC).", "r²SCAN relaxations and elastic bands in our DFT code, for a hop into a vacancy, 4 runs (107 atoms): 88 to 138 s each on one H100.", "searches for lower electronic states, and single points in r²SCAN, PBEsol and RPBE, in our DFT code, 10 runs (107 to 108 atoms): 31 to 102 s each on one H100.", "r²SCAN relaxations in our DFT code, of a guest on the host's site, 4 runs (108 atoms): 258 to 306 s each on 8 vCPUs (AMD EPYC 9755).", "r²SCAN relaxation of an element's crystal in our DFT code, 2 runs (1 to 2 atoms): 10 to 12 s each on 8 vCPUs (AMD EPYC).", "PBEsol relaxation of an element's crystal in our DFT code, 2 runs (1 to 2 atoms): 8 to 9 s each on 8 vCPUs (AMD EPYC).", "RPBE relaxation of an element's crystal in our DFT code, 2 runs (1 to 2 atoms): 8 s each on 8 vCPUs (AMD EPYC).", "searches for lower electronic states, and single points in r²SCAN, PBEsol and RPBE, in our DFT code, 2 runs (108 atoms): 33 to 41 s each on one H200."]}